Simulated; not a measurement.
{"formula": "C14H30CoN2O16", "space_group": "P-1", "property": "effective masses", "method": {"name": "r²SCAN+U+rVV10 without spin–orbit coupling or phonons, as the bare bands' conductivity masses, averaged over each edge's carriers at 300 K", "program": "The DFT code and BoltzTraP2 26.3.1"}, "notes": ["A carrier's mass is the harmonic mean over directions.", "The distance to the next band is the least at one k-point, among the states within 0.1 eV of the edge.", "A density-of-states mass is that of one band with both spins which would hold as many carriers.", "The moments are held in their order, which a real crystal may have lost at 300 K. Another order, even of nearly the same energy, can halve or double a heavy mass.", "Values are capped at 50 mₑ. A heavier mass is only rough, and the interpolation's noise can make it far too light.", "These masses can depend strongly on the U, and with the same U two codes differed by a quarter in one of our tests. Real carriers in such a crystal may hop as small polarons, which are left out.", "Coordinates of k are in the reciprocal axes of the conventional cell.", "The remaining notes are on the crystal's structure and ground state.", "In our tests on oxides, the gap in r²SCAN with a U missed measured ones by 0.5 eV on average, and was about as often too wide as too narrow.", "r²SCAN+U+rVV10 can choose the wrong magnetic order, or give one to a crystal that really has none."], "caution": "Some of these results are doubtful; see the notes after them.", "values": {"electron_mass_mₑ": 13, "electron_masses_by_direction_mₑ": {"at 14° from a": 7.4, "along [111]": 12, "at 11° from [01−1]": "over 50"}, "electron_density_of_states_mass_mₑ": 7.5, "effective_density_of_conduction_states_at_300_K_per_cm3": 5.1e+20, "conduction_bottom_at": "zone-boundary point k = (0.5, 0, −0.5)", "distance_to_the_next_conduction_band_of_its_spin_eV": 0.55, "distance_to_the_conduction_bottom_of_the_other_spin_eV": 0.03, "hole_mass_mₑ": "over 50", "hole_masses_by_direction_mₑ": {"at 15° from [011]": "over 50", "at 21° from a": "over 50", "at 8° from [11−1]": "over 50"}, "hole_density_of_states_mass_mₑ": 15, "effective_density_of_valence_states_at_300_K_per_cm3": 1.4e+21, "valence_top_at": "zone-boundary point k = (0, 0.5, −0.5)", "distance_to_the_next_valence_band_of_its_spin_eV": 0.08, "distance_to_the_valence_top_of_the_other_spin_eV": 0.08}, "structure": {"cell": {"a": 6.631, "b": 8.567, "c": 9.851, "alpha": 103.53, "beta": 100.2, "gamma": 105.62}, "sites": [["N", "2i", 0.1739, 0.0521, 0.6289], ["H", "2i", -0.0082, 0.1915, 0.7241], ["H", "2i", -0.0126, 0.4636, 0.8991], ["H", "2i", 0.0806, 0.251, 0.5796], ["H", "2i", 0.1266, 0.9638, 0.6829], ["H", "2i", 0.2054, 0.2801, 0.9508], ["H", "2i", 0.2899, 0.8525, 0.0027], ["H", "2i", 0.219, 0.5483, 0.8875], ["H", "2i", 0.2714, 0.0786, 0.4425], ["H", "2i", 0.3148, 0.9056, 0.4978], ["H", "2i", 0.3524, 0.9946, 0.1574], ["H", "2i", 0.3299, 0.7651, 0.1964], ["H", "2i", 0.3264, 0.1384, 0.6897], ["H", "2i", 0.382, 0.5701, 0.4906], ["H", "2i", 0.3661, 0.6122, 0.2497], ["H", "2i", 0.3779, 0.2117, 0.0218], ["Co", "1a", 0, 0, 0], ["C", "2i", 0.0125, 0.1429, 0.6172], ["C", "2i", 0.055, 0.4152, 0.3795], ["C", "2i", 0.1249, 0.3201, 0.2576], ["C", "2i", 0.1627, 0.6235, 0.6162], ["C", "2i", 0.2008, 0.9745, 0.4839], ["C", "2i", 0.2141, 0.5396, 0.4949], ["C", "2i", 0.3452, 0.7503, 0.7392], ["O", "2i", 0.0228, 0.161, 0.2067], ["O", "2i", 0.1293, 0.451, 0.9108], ["O", "2i", 0.2318, 0.8976, 0.0828], ["O", "2i", 0.2408, 0.1752, 0.9472], ["O", "2i", 0.2772, 0.4002, 0.2171], ["O", "2i", 0.3599, 0.7311, 0.864], ["O", "2i", 0.4127, 0.7373, 0.2735], ["O", "2i", 0.4742, 0.8654, 0.7093]], "relaxed_in": "r²SCAN+U+rVV10 (U = 2.3 eV on Co)", "starting_structure": "a measured one from the Crystallography Open Database"}, "ground_state": {"method": "r²SCAN+U+rVV10", "program": "dft", "energy_above_hull_meV_per_atom": 98, "magnetic_order": "ferromagnetic", "kind_of_order_is_decided_in_this_method": false}, "notes_on_the_results": {"notes": ["The conduction band comes within 0.02 eV of its bottom at the zone-boundary point k = (0.5, −0.5, 0) too.", "Electrons, whose edge lies at the zone-boundary point k = (0.5, 0, −0.5): 7.37 mₑ at 14° from a, 12.0 along [111] and 140 at 11° from [01−1], with a harmonic mean of 13.3. Their band comes within 0.02 eV of that edge at the zone-boundary point k = (0.5, −0.5, 0), where the gap counts as direct. Their density-of-states mass, that of one band with both spins which would hold as many carriers as all their valleys do, is 7.49 mₑ. At the edge's own wavevector, the next band of its spin lies 0.59 eV higher. Among the states within 0.1 eV of the edge, that vertical distance falls to about 0.55 eV. The other spin's edge lies about 0.03 eV higher.", "The valence band comes within 0.02 eV of its top at the zone-boundary point k = (0.5, −0.5, 0) too.", "Holes, whose edge lies at the zone-boundary point k = (0, 0.5, −0.5): 67 mₑ at 15° from [011], 360 at 21° from a and 610 at 8° from [11−1], with a harmonic mean of 150. Their band comes within 0.02 eV of that edge at the zone-boundary point k = (0.5, −0.5, 0), where the gap counts as direct. Their density-of-states mass, that of one band with both spins which would hold as many carriers as all their valleys do, is 14.6 mₑ. At the edge's own wavevector, the next band of its spin lies 0.09 eV lower. Among the states within 0.1 eV of the edge, that vertical distance falls to about 0.08 eV. The other spin's edge lies about 0.08 eV lower.", "HSE06 puts the conduction bottom at zone-boundary point k = (0.5, −0.5, 0), so the electrons' masses may differ from these.", "The remaining notes are on the crystal's structure and ground state.", "Its volume ends 5% smaller and its cell's b ends 6% shorter than in the measured structure from which it began. The calculation leaves out thermal and zero-point expansion.", "The lowest calculated mixture of competing phases rests on the fitted energy of Co, with which that metal's compounds are usually off by 0.1 eV for each of its atoms, and seldom by over 0.3. Alloys and other metal-rich compounds of Co are left out in r²SCAN+U+rVV10, and one of them might lower the mixture.", "The magnetic order is undecided, since the lowest states are too close to rank with confidence."], "on_the_method": {"known_error": "We have no test on magnets or on bands as narrow as its electrons' and holes', whose masses depend strongly on the functional and the U, and whose real carriers often hop as small polarons."}}, "run_times": {"this_property": ["r²SCAN+U+rVV10 single point with band energies, 6 runs (63 atoms, 96 k-points, spin-polarised): from 40 s (bands at 1 k-point) to 2.4 min (bands at 320 k-points) on 16 vCPUs (AMD EPYC), summing to 10 min.", "BoltzTraP2, band interpolation and Boltzmann transport (63 atoms, 8 bands, 359 irreducible k-points): 6 s on 4 vCPUs (Intel Xeon).", "Together these used 2.7 vCPU-hours."]}}